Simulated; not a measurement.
{"formula": "Rb3Mn2Cl7", "space_group": "I4/mmm", "property": "effective masses", "method": {"name": "r²SCAN+U+rVV10 without spin–orbit coupling or phonons, as the bare bands' conductivity masses, averaged over each edge's carriers at 300 K", "program": "The DFT code and BoltzTraP2 26.3.1"}, "notes": ["A carrier's mass is the harmonic mean over directions.", "The distance to the next band is the least at one k-point, among the states within 0.1 eV of the edge.", "The moments are held in their order, which a real crystal may have lost at 300 K. Another order, even of nearly the same energy, can halve or double a heavy mass.", "These masses can depend strongly on the U, and with the same U two codes differed by a quarter in one of our tests. Real carriers in such a crystal may hop as small polarons, which are left out.", "The remaining notes are on the crystal's structure and ground state.", "In our tests on five chlorides and bromides, the gap in r²SCAN with a U was up to 1.5 eV too narrow.", "r²SCAN+U+rVV10 can choose the wrong magnetic order, or give one to a crystal that really has none."], "caution": "Some of these results are doubtful; see the notes after them.", "structure": {"cell": {"a": 5.03, "c": 26.048}, "sites": [["Rb", "2a", 0, 0, 0], ["Rb", "4e", 0, 0, 0.1815], ["Mn", "4e", 0, 0, 0.4015], ["Cl", "2b", 0, 0, 0.5], ["Cl", "4e", 0, 0, 0.3057], ["Cl", "8g", 0, 0.5, 0.0947]], "relaxed_in": "r²SCAN+U+rVV10 (U = 1.7 eV on Mn)", "starting_structure": "a calculated one from the Materials Project"}, "values": {"electron_mass_mₑ": 2.3, "electron_masses_by_direction_mₑ": {"in the ab plane": 1.5, "along c": 49}, "electron_density_of_states_mass_mₑ": 5.2, "effective_density_of_conduction_states_at_300_K_per_cm3": 3e+20, "distance_to_the_next_conduction_band_of_its_spin_eV": 0.0, "hole_mass_mₑ": 6.2, "hole_masses_by_direction_mₑ": {"in the ab plane": 7.5, "along c": 4.6}, "hole_density_of_states_mass_mₑ": 7.4, "effective_density_of_valence_states_at_300_K_per_cm3": 5e+20, "distance_to_the_next_valence_band_of_its_spin_eV": 0.0}, "ground_state": {"method": "r²SCAN+U+rVV10", "program": "dft", "energy_above_hull_meV_per_atom": 0, "magnetic_order": "antiferromagnetic"}, "notes_on_the_results": {"notes": ["Two bands of one spin meet at the conduction bottom.", "The magnetic cell is twice as large as the crystal's primitive cell. That folds the bands, so the next band can be the same one, brought from another wavevector.", "The remaining notes are on the crystal's structure and ground state.", "Learned potentials relaxed some other structures of this formula and put them higher, and DFT didn't calculate them, so one may still be lower."], "on_the_method": {"known_error": "We have no test on magnets or on bands as narrow as its holes', whose masses depend strongly on the functional and the U, and whose real carriers often hop as small polarons."}}, "run_times": {"this_property": ["r²SCAN+U+rVV10 single point with band energies, 7 runs (24 atoms, 64 k-points, spin-polarised): from 19 s (bands at 2 k-points) to 4.3 min (bands at 320 k-points) on 16 vCPUs (AMD EPYC), summing to 10 min.", "BoltzTraP2, band interpolation and Boltzmann transport (24 atoms, 24 bands, 440 irreducible k-points): 11 s on 4 vCPUs (AMD EPYC).", "Together these used 2.8 vCPU-hours."]}}